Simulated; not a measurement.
{"formula": "Cu2Ge2AsP3", "space_group": "C2", "property": "band gap", "method": {"name": "HSE06, without phonons or spin–orbit coupling", "program": "dft", "known_error": "In our tests HSE06 closed several narrow gaps, of up to 0.3 eV, and an optical one of 0.75 eV. A zero can also be false where the real crystal has a lower symmetry."}, "values": {"band_gap_eV": 0.0}, "structure": {"cell": {"a": 11.903, "b": 5.291, "c": 5.463, "beta": 116.83}, "sites": [["Cu", "4c", 0.1325, 0, 0.8706], ["Ge", "4c", 0.1259, 0.4825, 0.3815], ["As", "2a", 0, 0.763, 0], ["P", "2b", 0, 0.2184, 0.5], ["P", "4c", 0.2497, 0.2359, 0.2406]], "relaxed_in": "r²SCAN", "starting_structure": "a calculated one from the Open Quantum Materials Database"}, "ground_state": {"method": "r²SCAN", "program": "dft", "energy_above_hull_meV_per_atom": 57, "band_gap_eV": 0.0, "magnetic_order": "none"}, "run_times": {"this_property": ["HSE06 single point with band energies (8 atoms, 5×5×5 k-mesh, bands at 12 k-points): 4.9 min on 16 vCPUs (Intel Xeon)."]}}